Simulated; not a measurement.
{"title": "CH₂F₂ breaking its C–F bond, on bare bixbyite In₂O₃(111)", "sort": "an etchant's dissociation", "process": "chemical etching, by neutral molecules or atoms in a vacuum, with no ions, light or solvent", "equation": "the surface + CH₂F₂(g) → CH₂F (on 1 O) + F (on 2 In)", "notation": "A star marks an atom that is bound to the rest of the solid, a dot a dangling bond, and (g) one molecule or atom in the gas.", "surface": "bare bixbyite In₂O₃(111).", "molecules": ["CH₂F₂, difluoromethane"], "series": [{"series": "A molecule breaks one of its bonds on a bare surface (the surface: bare bixbyite In₂O₃(111))", "what_changes": "the etchant", "here": "CH₂F₂"}, {"series": "A molecule breaks one of its bonds on a bare surface (the etchant: CH₂F₂)", "what_changes": "the surface and its site", "here": "bare bixbyite In₂O₃(111)"}], "method": {"slab": "The slab was cut from the bulk crystal, with 3 trilayers, of which the lowest is held. Its back is bare and relaxed. For this record DFT relaxed all but the 40 held atoms of the slab's 120 (In₄₈O₇₂), in a periodic cell of 14.32 by 14.32 Å at 120° (1.78 nm²) that is 25 Å high. The cell's sides and the held atoms' places were set beforehand, with our DFT code, another plane-wave PAW code.", "dft": "Plane-wave PAW DFT in VASP 6.6.1, with a cutoff of 500 eV, the Γ point alone, Gaussian smearing of 0.01 eV and a dipole correction. Each gas is one molecule in a box, at the same cutoff. The PAW datasets are VASP's C_GW_new, F_GW_new, H_GW, In_d and O_GW_new, whose projectors are applied in real space on slabs. Structures were converged on r²SCAN+rVV10's own forces, to 0.03 eV/Å unless a doubt says otherwise, by our optimiser, in which a learned potential only chooses the next point. Each energy is then a single point from a fresh start, with its total moment held at a whole number. Where a closed shell on a slab had orbitals that polarise easily, or a narrow gap, a start with opposed moments was tried too, and a triplet if that won, if the gap was narrow or, in r²SCAN+rVV10, if one atom had filled and empty levels close together. A molecule with a small gap was tried at other total moments. Other methods began from r²SCAN+rVV10's moments, and on a slab kept an open shell's total. The lowest state is given, and that search can miss a lower one. The values in HSE06-D3(BJ), rev-vdW-DF2 and RPBE are such single points on r²SCAN+rVV10's structures, and not those methods' own minima or saddles. RPBE has no dispersion term, so can put a state that dispersion binds, as it does a large adsorbed molecule, far too high. Short launches in RPBE start each run, seed its spins, and print the charges of r²SCAN+rVV10's orbitals, which they then hold still. Their energies and forces, of which VASP can warn, aren't used. HSE06's exact exchange is on VASP's coarser grid (PRECFOCK = Fast), which by an estimate puts about 1% of such cases off by 0.02 to 0.05 eV, or over 10% of a small value.", "search": "Paths were searched with the potential PET-MAD (PET-MAD-S 1.6, learned from r²SCAN without spin), with D3(BJ) added. From 9 choices of reacting atoms it relaxed 112 poses with the bonds half made, tried to climb from 19 of them to saddles, and drove the bonds from 10 other starts, and found 15 paths, repeats included. 5 of the lowest paths were then tried in DFT. The record gives one that runs downhill from the gas if there is one, and otherwise the lowest, preferring those without side reactions. Each saddle has a negative curvature in DFT, and was followed down on both sides. A lower path, or another reaction altogether, may exist. Any barrier between the gas and the path's start wasn't searched for in DFT. Beside those counts, a second search from 40 new starts, with another learned potential, offered DFT no further path. The lowest product was sought from poses of the whole gas, and then by 207 relaxations in another learned potential, with the fragments set down at random sites or as in like cases' products. DFT relaxed 5 of the forms that those searches gave. The times that are listed leave out those searches' runs on the potentials.", "zero_point_terms": "They are harmonic, from the vibrations of 13 atoms at and around the reacting bonds, with all the others held. DFT's are from central differences of 0.03 Å, which soften the turning of an X–H, so that a free H₂'s or HF's reads up to about 200i cm⁻¹. "}, "known_errors": ["This sort of step hasn't been checked against measurements. Where 17 saddles from the same search were set against experiments, mostly for small molecules on silicon and metals, r²SCAN+rVV10's energy from the gas was off by 0.38 eV on average (70% of their mean size), and too low in 16. These checks, and any counts of repeated searches, are from calculations in our DFT code, another code. The quickest 26 of 28 steps that were searched afresh in both codes had the same sort of outcome, though in one a search found only a part of the path. Their r²SCAN+rVV10 barriers and other energies differed by a mean 0.018 eV (under 2%), and by at most 0.05 eV but for two reaction energies (0.13 and 0.28 eV), whose searches probably found different products. The other 2 weren't compared.", "In a random 44 steps with a whole barrier, a harder search from another seed moved that by a mean 0.04 eV (3%), and lowered no highest saddle by over 0.05 eV, but in two it found only a barrier 0.3 or 0.5 eV (5 or 48%) higher. Of eight with a partial or stray path, it lowered one by 1.05 eV (75% of those barriers' mean). Of 11 with no barrier, it gave a saddle in one. ", "Energies are electronic ones, extrapolated to no smearing, with no zero-point, thermal or entropy terms and no spin–orbit coupling. They hold for this slab and coverage, and the slab's size wasn't varied for this case.", "The usual search tries only some starts, at nearby pairs of sites, so for a dissociation it can miss a much easier route, such as an attack from another side or by a farther atom."], "reacting_bonds": {"mechanism_searched": "One C–F bond parts. The halves were drawn towards open atoms of the surface, but are free to end anywhere, or to part further.", "site_and_mechanism": "with F drawn to In and C to O", "bonds_to_break": ["F124–C121"], "pairs_that_the_search_drew_together": ["In103–F124", "O118–C121"]}, "outcome": "One saddle was found on the path. The lowest product found with no other bond of the gas parted, no halogen in an anion's site and no new bond between anions is CH₂F (on 1 In and 1 O) + F (on 2 In). DFT also met a lower product, in which F124 has taken O119's site, for a reaction energy of -2.65 eV in r²SCAN+rVV10.", "values": [{"quantity": "barrier"}, {"quantity": "saddle's energy from the gas"}, {"quantity": "reverse barrier"}, {"quantity": "adsorption energy", "definition": "The energy of the adsorbed complex less that of the reactants apart. It's negative where the gas binds, before it reacts. Only places near the reacting sites were searched.", "eV": {"r²SCAN+rVV10": -0.74, "HSE06-D3(BJ)": -0.59, "rev-vdW-DF2": -0.56, "RPBE": -0.01}, "agreement": "The slab's 3 methods with dispersion agree on the sign, and span 0.18 eV, or 24% of r²SCAN+rVV10's value.", "zero_point_term_to_add_eV": {"r²SCAN+rVV10": 0.03}}, {"quantity": "reaction energy", "definition": "The energy of the path's end less that of the reactants apart. It's negative where the step releases energy. The product is the minimum in which this path ends, and may not be the lowest.", "eV": {"r²SCAN+rVV10": -2.26, "HSE06-D3(BJ)": -2.05, "rev-vdW-DF2": -1.94, "RPBE": -1.26}, "agreement": "The slab's 3 methods with dispersion agree on the sign, and span 0.32 eV, or 14% of r²SCAN+rVV10's value. RPBE, without dispersion, has the same sign as r²SCAN+rVV10.", "zero_point_term_to_add_eV": {"r²SCAN+rVV10": 0.03}}, {"quantity": "reaction energy to the lowest product found", "definition": "The energy of the same bond's splitting, to the lowest product of a separate search over sites and conformers, which a learned potential proposed and DFT relaxed. No path to that product was calculated. This case's series take this value. In it C121 is bonded to H123, H122, O119 and F125; F124 is bonded to In101 and In108.", "eV": {"r²SCAN+rVV10": -2.37, "HSE06-D3(BJ)": -2.15, "rev-vdW-DF2": -2.02, "RPBE": -1.35}, "agreement": "The slab's 3 methods with dispersion agree on the sign, and span 0.35 eV, or 15% of r²SCAN+rVV10's value. RPBE, without dispersion, has the same sign as r²SCAN+rVV10."}], "states": {"about": "All of these are r²SCAN+rVV10's, unless a key names another method. An atom's number is its place in the cell, and a bonded neighbour is any atom within about 1.3 times the sum of the covalent radii, which at a saddle can be a mere contact. Energies count from the surface before the step, with any arriving gas far away. An imaginary wavenumber is from DFT's curvature along a direction that the optimiser's model gave, so its size is roughly a lower limit. Stiff vibrations are the harmonic ones above 1300 cm⁻¹, of the atoms around the reacting bonds alone. A slab's gap and edges are those of the whole thin slab at its k-points, surface states and underside included, so they aren't the material's own. Where a molecule has no bound empty level, its LUMO is a state of its box. The dipole is the whole cell's, and is positive where its positive end is on top. Bader's charges are from VASP's smooth valence density, in basins that critic2 found, and in tests lay up to 0.23 e from those of our DFT code (about 6% of Si's, and 10% of H's). ", "in_order": [{"state": "the surface before the step", "is": "a minimum", "bonded_neighbours_Å": {"In103": "O118 2.11, O83 2.14, O115 2.16, O85 2.16, O88 2.17", "O118": "In103 2.11, In100 2.16, In95 2.16"}, "bader_charges_e": {"In103": 1.86, "O118": -1.22}, "gap_eV": {"r²SCAN+rVV10": 1.39, "HSE06-D3(BJ)": 2.35}, "band_edges_from_the_vacuum_eV": {"r²SCAN+rVV10": {"highest_filled": -6.52, "lowest_empty": -5.13}, "HSE06-D3(BJ)": {"highest_filled": -7.22, "lowest_empty": -4.87}}, "dipole_e_Å": -0.04}, {"state": "the arriving gas", "is": "a molecule of CH₂F₂", "lengths_Å": {"F124–C121": 1.36}, "stiff_vibrations_per_cm": [1437, 1518, 3028, 3103], "bonded_neighbours_Å": {"C121": "H122 1.09, H123 1.09, F124 1.36, F125 1.36", "F124": "C121 1.36"}, "bader_charges_e": {"C121": 1.16, "F124": -0.67}, "homo_lumo_gap_eV": {"r²SCAN+rVV10": 8.4, "HSE06-D3(BJ)": 9.16}}, {"state": "the adsorbed complex", "is": "a minimum off the path, the lowest that was found with the gas whole, which may lie at another site", "energy_eV": -0.74, "lengths_Å": {"F124–C121": 1.38, "F125–In105": 2.61, "F124–In94": 2.65}, "stiff_vibrations_per_cm": [1415, 1515, 3051, 3161], "bonded_neighbours_Å": {"In94": "O91 2.09, O112 2.11, O69 2.17, O86 2.18, O92 2.21", "In105": "O119 2.13, O81 2.15, O86 2.15, O116 2.15, O89 2.17, F125 2.61", "C121": "H123 1.09, H122 1.09, F124 1.38, F125 1.38", "F124": "C121 1.38", "F125": "C121 1.38, In105 2.61"}, "bader_charges_e": {"In94": 1.9, "In105": 1.9, "C121": 1.04, "F124": -0.68, "F125": -0.68, "sum over the atoms from the gas": -0.02}, "gap_eV": {"r²SCAN+rVV10": 1.41, "HSE06-D3(BJ)": 2.38}, "dipole_e_Å": 0.35, "other_bonds_since_the_reactants": "In105–F125 formed"}, {"state": "the path's start", "is": "a minimum", "energy_eV": -0.64, "lengths_Å": {"F124–C121": 1.41, "In103–F124": 2.84, "O118–C121": 3.0}}, {"state": "the saddle", "is": "a saddle", "lengths_Å": {"F124–C121": 2.11, "In103–F124": 2.15, "O118–C121": 2.28}, "imaginary_wavenumber_per_cm": 425, "stiff_vibrations_per_cm": [1484, 3124, 3310], "bonded_neighbours_Å": {"In103": "F124 2.15, O85 2.17, O115 2.17, O88 2.17, O118 2.19, O83 2.21", "O118": "In103 2.19, In100 2.19, In95 2.19", "C121": "H122 1.08, H123 1.08, F125 1.30", "F124": "In103 2.15"}, "bader_charges_e": {"In103": 1.97, "O118": -1.18, "C121": 0.79, "F124": -0.72, "sum over the atoms from the gas": -0.13}, "gap_eV": {"r²SCAN+rVV10": 1.4, "HSE06-D3(BJ)": 2.37}, "dipole_e_Å": 0.31}, {"state": "the path's end", "is": "a minimum", "energy_eV": -2.26, "lengths_Å": {"F124–C121": 3.15, "In103–F124": 2.23, "O118–C121": 1.38}, "stiff_vibrations_per_cm": [1407, 1514, 3015, 3085], "bonded_neighbours_Å": {"In103": "O85 2.14, O88 2.14, O115 2.15, O83 2.24, O118 2.35, F124 2.23", "O118": "C121 1.38, In100 2.30, In95 2.34, In103 2.35", "C121": "H123 1.09, H122 1.09, O118 1.38, F125 1.41", "F124": "In103 2.23, In97 2.29"}, "bader_charges_e": {"In103": 1.98, "O118": -1.25, "C121": 1.07, "F124": -0.79, "sum over the atoms from the gas": -0.23}, "gap_eV": {"r²SCAN+rVV10": 1.41, "HSE06-D3(BJ)": 2.38}, "dipole_e_Å": 0.04, "other_bonds_since_the_reactants": "In97–F124 formed"}]}, "structures": {"about": "Positions in Å of the reacting groups and the atoms that hold them, with the vacuum along +z. The minima and saddles are r²SCAN+rVV10's. The slab is periodic in its plane, so two bonded atoms may be printed a cell apart.", "the saddle": "O83 12.67 0.91 11.96; O85 10.71 -1.72 12.06; O88 9.02 0.71 12.33; In95 12.53 -2.83 12.79; In97 9.27 -3.23 12.68; In100 14.32 0.01 13.16; In103 10.96 0.14 13.13; O115 10.88 2.25 13.66; O118 12.59 -1.02 14.02; C121 11.57 -1.66 15.96; H122 12.58 -1.31 16.04; H123 11.29 -2.61 15.53; F124 10.02 -0.98 14.70; F125 10.81 -1.21 16.91", "the path's end": "O83 12.63 0.86 12.02; O85 10.87 -1.69 12.04; O88 9.00 0.72 12.29; In95 12.54 -2.93 12.72; In97 9.30 -3.08 12.80; In100 14.37 0.04 13.07; In103 10.86 0.12 13.17; O115 10.84 2.22 13.66; O118 12.65 -1.06 14.12; C121 12.45 -1.04 15.49; H122 13.39 -0.90 16.04; H123 11.89 -1.92 15.83; F124 9.57 -1.34 14.26; F125 11.65 0.08 15.77"}, "run_times": ["search for the step's paths with the learned potential PET-MAD and D3(BJ) (125 atoms): 2,626 s on 16 vCPUs (AMD EPYC).", "starts for a second search with the learned potential PET-MAD and D3(BJ) (125 atoms): 267 s on 8 vCPUs (Intel Xeon).", "searches for saddles and their ends with a learned potential, and not DFT (125 atoms): 38 s on one shared H100.", "r²SCAN+rVV10 relaxation in VASP, with the learned potential PET-MAD choosing the steps, 9 runs (120 to 125 atoms): 376 to 2,739 s each on 32 vCPUs (AMD EPYC, Intel Xeon).", "r²SCAN+rVV10 single point in VASP, after a rough start in RPBE, 12 runs (120 to 125 atoms): 436 to 2,078 s each on 32 vCPUs (AMD EPYC, Intel Xeon).", "r²SCAN+rVV10 relaxation of a molecule in VASP, with the learned potential PET-MAD choosing the steps (5 atoms): 182 s on 8 vCPUs (AMD EPYC).", "r²SCAN+rVV10 single point of a molecule in VASP, after a rough start in RPBE (5 atoms): 83 s on 8 vCPUs (Intel Xeon).", "r²SCAN+rVV10 search for saddles and their ends in VASP, with the learned potential PET-MAD choosing the steps (125 atoms): 11,375 s on 32 vCPUs (AMD EPYC).", "rev-vdW-DF2 single point in VASP, after a rough start in RPBE, 5 runs (120 to 125 atoms): 401 to 805 s each on 16 vCPUs (AMD EPYC).", "RPBE single point in VASP, after a rough start in RPBE, 5 runs (120 to 125 atoms): 332 to 1,544 s each on 16 vCPUs (AMD EPYC, Intel Xeon).", "HSE06-D3(BJ) single point in VASP, after a rough start in RPBE, 5 runs (120 to 125 atoms): 1,579 to 2,902 s each on 32 vCPUs (AMD EPYC).", "rev-vdW-DF2 single point of a molecule in VASP, after a rough start in RPBE (5 atoms): 37 s on 8 vCPUs (AMD EPYC).", "RPBE single point of a molecule in VASP, after a rough start in RPBE (5 atoms): 20 s on 8 vCPUs (AMD EPYC).", "HSE06-D3(BJ) single point of a molecule in VASP, after a rough start in RPBE (5 atoms): 31 s on 8 vCPUs (AMD EPYC).", "r²SCAN+rVV10 force constants by finite differences in VASP, 4 runs (120 to 125 atoms): 20,881 to 22,520 s each on 32 vCPUs (AMD EPYC).", "r²SCAN+rVV10 force constants by finite differences in VASP (5 atoms): 788 s on 8 vCPUs (AMD EPYC)."]}